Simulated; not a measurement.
{"formula": "NaNpTe2O8", "space_group": "P-1", "property": "Mössbauer parameters", "of": {"nucleus": "237Np"}, "method": {"name": "r²SCAN", "program": "dft", "known_error": "In our tests its isomer shifts missed 6 measured ones by 6 mm/s on average, of a range of 92."}, "notes": ["The parameters are for atoms at rest. They are calculated with harder PAW data than usual. Velocities are for the γ ray of 59.54 keV. The coupling is eQVzz, for the ground level's tabulated quadrupole moment Q of +3886 mb (Stone, IAEA, INDC(NDS)-0833, 2021).", "The isomer shift is against NpAl₂, from the density at the nucleus by a straight line that is fitted to the measured shifts of 6 sites. So few sites, of which only one is in a metal, make the known error itself unsure. The one of Np(VI) was missed by 16 mm/s when it was left out of the fit. We haven't compared this nucleus's calculated couplings with measured ones.", "Spin–orbit coupling is left out, which can move the gradients at and beside Np and Te. In our tests it moved some heavy elements' by next to nothing, and Bi's in Bi₂Se₃ by over half.", "The remaining notes are on the crystal's structure and ground state.", "Where empty 5f levels set the gap, that in r²SCAN can be far narrower than a hybrid functional's, and we haven't tested it against measurement."], "structure": {"cell": {"a": 5.237, "b": 5.119, "c": 7.1, "alpha": 82.67, "beta": 86.62, "gamma": 86.58}, "sites": [["Na", "1a", 0, 0, 0], ["Np", "1b", 0, 0, 0.5], ["Te", "2i", 0.4715, 0.4621, 0.2263], ["O", "2i", 0.0784, 0.2174, 0.6669], ["O", "2i", 0.2346, 0.1984, 0.2472], ["O", "2i", 0.3072, 0.7577, 0.5806], ["O", "2i", 0.3053, 0.6563, 0.9692]], "relaxed_in": "r²SCAN", "starting_structure": "a calculated one from the Alexandria database"}, "values": {"sites": {"Np": {"isomer_shift_mm_per_s": -75, "quadrupole_coupling_mm_per_s": 236.26, "Vzz_1e21_V_per_m2": 121, "asymmetry": 0.1, "Vzz_axis": "towards a neighbouring O"}}}, "ground_state": {"method": "r²SCAN", "program": "dft", "energy_above_hull_meV_per_atom": 82, "magnetic_order": "none"}, "run_times": {"this_property": ["r²SCAN single point with electric field gradients (12 atoms, 224 k-points, 800 eV cutoff): 49 s on 16 vCPUs (Intel Xeon)."]}}